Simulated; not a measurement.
{"formula": "Sc2W2C3", "space_group": "C2/m", "property": "electric field gradients and quadrupole couplings", "method": {"name": "r²SCAN", "program": "dft", "known_error": "In our tests on 74 crystals, 83 quadrupole couplings of various elements lay typically 10% from the measured ones, and within 25% four times in five, though small ones can be far off."}, "notes": ["The gradients are for atoms at rest. Vzz is the tensor's principal value of largest size. A coupling is the size of eQVzz/h, for the isotope's tabulated quadrupole moment Q (Stone, IAEA, INDC(NDS)-0833, 2021). A site's number counts its element's sites in the structure's order.", "Spin–orbit coupling is left out, which can move the gradients at and beside W. In our tests it moved some heavy elements' by next to nothing, and Bi's in Bi₂Se₃ by over half.", "We haven't compared a gradient at W with measurement, so the known error doesn't cover it."], "caution": "Some of these results are doubtful; see the notes after them.", "structure": {"cell": {"a": 10.975, "b": 3.182, "c": 5.456, "beta": 108.1}, "sites": [["Sc", "4i", 0.3839, 0, 0.1587], ["W", "4i", 0.1482, 0, 0.3346], ["C", "2a", 0, 0, 0], ["C", "4i", 0.2471, 0, 0.7443]], "relaxed_in": "r²SCAN", "starting_structure": "a calculated one from the Open Quantum Materials Database"}, "values": {"sites": {"Sc": {"Vzz_1e21_V_per_m2": 1.59, "asymmetry": 0.04, "Vzz_axis": "at 12° to its shortest bond (to C)", "isotope": "45Sc", "quadrupole_coupling_size_MHz": 8.44, "highest_NQR_line_MHz": 1.81}, "W": {"Vzz_1e21_V_per_m2": -41.5, "asymmetry": 0.48}, "C1": {"Vzz_1e21_V_per_m2": -2.81, "asymmetry": 0.19}, "C2": {"Vzz_1e21_V_per_m2": -0.49, "asymmetry": 0.38}}}, "ground_state": {"method": "r²SCAN", "program": "dft", "energy_above_hull_meV_per_atom": 0, "magnetic_order": "none"}, "notes_on_the_results": {"notes": ["At W, C1 and C2, a coarser mesh of k-points may change the gradient by up to a quarter, or by 0.04 × 10²¹ V/m² where it is small."]}, "run_times": {"this_property": ["r²SCAN single point with electric field gradients, 2 runs (7 atoms): 12 s (2,160 k-points) and 18 s (4,500 k-points) on 16 vCPUs (AMD EPYC)."]}}